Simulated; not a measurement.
{"capacitor": "A film of polar (Pca2₁) HfO₂ (001), 6 cation planes thick, at the polar bulk's lattice, between Mo(110) electrodes", "model": "It's a periodic stack at 0 K, which starts as one domain with abrupt, coherent interfaces, though the search may move their outermost anions. One slab of the electrode joins the film's top to the next image's bottom, which shorts the capacitor. The cell's area is 78.5 Å², each plane has 6 of the film's cations, and the electrodes are strained onto it. Unless a change is named, the film starts stoichiometric, with each face ending in half of a plane of O, one for each outermost cation. Polarisation is counted from the cubic fluorite's, with every O kept between its two planes of cations.", "method": "Plane-wave PAW DFT in VASP 6.6.1 at 520 eV, with 2 irreducible k-points, Gaussian smearing of 0.15 eV and no spin. For each face the learned potential PET-MAD proposed structures, from a basin-hopping search of the registry and the outermost atoms' places, at one orientation of the electrode. Where it found several low ones, they were ranked by three DFT steps each, in a film of 6 cation planes whose middle was held as in the bulk. The whole stack's atoms and its third cell vector were then relaxed in r²SCAN+rVV10, with PET-MAD proposing the steps. Every other method is a single point on that structure. A barrier is the distance from the Fermi level to the film's band edge, extrapolated to its outermost cations along the straight line of the electrostatic potential at its middle's atoms, whose slope is the field. In a polar (001) fluorite that line is fitted with a tail from each face, which falls to 31% a plane, so its field is the one that the middle would have without the faces' distortions. r²SCAN+rVV10's edges are those of a crystal that repeats the film's middle, on a Γ-centred mesh and without spin–orbit coupling. Each other method's edges are those, moved by its difference from r²SCAN+rVV10 in the bulk. r²SCAN+rVV10, PBEsol, LDA and RPBE, whose gaps are too small, are each self-consistent in the whole stack. The values with HSE06's edges keep r²SCAN+rVV10's potential and Fermi level in the stack. The polarisation is the Berry phase of the crystal that repeats the middle, and the displacement field adds the electrons' response to the film's field, by PBEsol's optical permittivity. A layer's offset is null where it lacks a fifth or more of the bulk's anions. A contact is a pair within 1.2 times the sum of its covalent radii, and isn't a bond where anions lie between two metals.", "known_errors": "These ideal interfaces miss our marks against measured ones, which are rough, oxidised and full of defects. Our 52 barriers with HSE06's edges are a mean of 0.6 eV (28%) off, counting three that we couldn't calculate as wholly wrong, and their changes between electrodes 0.47 eV (94%), with 71% of signs right. In GaN the Fermi level always came out too near the valence band, by up to 1.2 eV. In our own tests, HSE06 in the whole stack differed from its edges alone by a mean of 0.15 eV, and by up to 0.7 (25%). An electrode twice as thick moved two stacks' barriers by up to 0.07 eV (3%), and Quantum ESPRESSO matched VASP's PBEsol barriers to a mean of 0.01 eV (under 1%). The barriers' changes on switching also miss our mark. Eight are a mean of 0.7 eV (130%) from measured ones, which is worse than guessing no change. SrRuO₃'s screening length on BaTiO₃ is 2.1 and 3.4 times two measured ones. An electrode twice as thick moved two stacks' changes by 0.05 eV (14 and 10%). Faces of nearly the same energy can have very different barriers, and the search can miss a lower one. Between HfO₂, Hf₀.₅Zr₀.₅O₂ and ZrO₂ on one electrode, beyond the usual shift between those films, 30% of the barriers differed by over 0.25 eV (14% of their mean), and the worst by 2.5 eV, which can reverse the change on switching. So such a difference may come from the face that was found, and not from the film or electrode.", "numerical_checks": "The relaxation took 5 DFT points, and left a largest force of 0.013 eV/Å. A single point with spin ended with no moment over 0.05 µB.", "doubts": ["Some of these results are doubtful; see the notes after them."], "the_film's_bulk": {"lattice": "stress-free", "atoms_in_its_cell": 12, "that_cell's_r²SCAN+rVV10_edges_A": [5.221, 5.012, 5.035], "angles_deg": [90.0, 90.0, 90.0], "gaps_eV": {"r²SCAN+rVV10": 4.95, "PBEsol": 4.36, "LDA": 4.28, "RPBE": 4.54, "TASK": 5.82, "HSE06": 6.12}, "the_polar_phase's_r²SCAN+rVV10_polarisation_across_the_film_uC_per_cm2": 54.8, "its_PBEsol_optical_permittivity": 5.0}, "the_electrodes": {"crystal": "bcc Mo", "face": "Mo(110)", "r²SCAN+rVV10_bulk_a_b_c_A": [3.14, 3.14, 3.14], "principal_strains_to_fit_the_film_percent": [2.1, 0.3], "atomic_planes": 5, "atoms_in_its_first_plane": {"Mo": 11}}, "polarised_upwards": {"outcome": "It stays polar, with 106% of the bulk's polarisation across its middle.", "between_the_outermost_cation_planes_A": 12.49, "r²SCAN+rVV10_in_the_middle": {"upward_polarisation_of_its_structure_at_no_field_uC_per_cm2": 58.0, "strain_across_the_film_percent": -0.5}, "r²SCAN+rVV10_cation_planes_from_the_bottom": {"height_A": [0.0, 2.49, 5.02, 7.52, 10.02, 12.49], "cations'_offset_above_their_layer's_anions_A": [null, 0.29, 0.31, 0.31, 0.32, null], "that_offset_in_the_bulk_A": [0.29, 0.29, 0.29, 0.29, 0.29, 0.29], "states_at_the_Fermi_level_per_eV_and_cation": [0.096, 0.0054, 0.00033, 0.00069, 0.0079, 0.19], "cations'_mean_Bader_charge_e": [2.45, 2.65, 2.66, 2.66, 2.65, 2.29]}, "r²SCAN+rVV10_interfaces": {"bottom": {"outermost_cations_to_the_electrode's_first_plane_A": 2.8, "that_plane's_buckling_A": 0.27, "outermost_non-metals'_heights_beyond_those_cations_A": {"O": [1.15, 1.18, 1.22, 1.34, 1.35, 1.49]}, "contacts_from_the_film_to_the_electrode": [{"pair": "O–Mo", "per_nm2": 19.1, "shortest_and_mean_A": [2.06, 2.19]}, {"pair": "Hf–Mo", "per_nm2": 28.0, "shortest_and_mean_A": [2.95, 3.44]}], "Bader_charge_of_the_electrode's_nearer_half_e_per_nm2": 3.17, "outermost_non-metals'_mean_Bader_charges_e": {"O": -1.24}, "search": "PET-MAD relaxed 192 structures, and DFT tried 4. In J/m² over the chosen one they had 0.00, 0.05, 0.14, 0.19 in r²SCAN+rVV10, roughly, and 0.00, 0.03, 0.08, 0.10 on PET-MAD."}, "top": {"outermost_cations_to_the_electrode's_first_plane_A": 2.57, "that_plane's_buckling_A": 0.39, "outermost_non-metals'_heights_beyond_those_cations_A": {"O": [0.25, 0.27, 0.43, 0.48, 0.51, 0.85]}, "contacts_from_the_film_to_the_electrode": [{"pair": "O–Mo", "per_nm2": 8.9, "shortest_and_mean_A": [2.07, 2.14]}, {"pair": "Hf–Mo", "per_nm2": 28.0, "shortest_and_mean_A": [2.82, 3.22]}], "Bader_charge_of_the_electrode's_nearer_half_e_per_nm2": -0.27, "outermost_non-metals'_mean_Bader_charges_e": {"O": -1.26}, "search": "PET-MAD relaxed 192 structures, and DFT tried 4. In J/m² over the chosen one they had 0.02, 0.00, 0.07, 0.08 in r²SCAN+rVV10, roughly, and -0.02, 0.00, 0.01, 0.01 on PET-MAD."}}, "r²SCAN+rVV10_structure": {"formula": "O72Hf36Mo55", "cell_A": [[5.221, 0.0, 0.0], [0.0, 15.035, 0.0], [-0.72, 1.262, 26.587]], "only_these_atoms_are_printed": "those from 0.7 Å inside the outermost cations' planes to 3.7 Å outside", "atoms_x_y_z_A": "Mo 0.64 4.58 -2.94; Mo 3.37 3.06 -2.94; Mo 2.07 11.30 -2.90; Mo 4.86 9.98 -2.86; Mo 3.84 0.52 -2.85; Mo 2.41 8.50 -2.76; Mo 0.94 1.77 -2.74; Mo 1.51 14.25 -2.74; Mo 2.96 5.79 -2.70; Mo 5.16 7.09 -2.70; Mo 4.31 12.61 -2.67; O 1.30 9.93 -1.49; O 3.34 14.12 -1.35; O 4.07 8.69 -1.34; O 0.72 3.36 -1.22; O 3.28 4.20 -1.18; O 0.63 13.29 -1.15; Hf 5.03 4.89 -0.05; Hf 5.04 14.97 -0.02; Hf 2.42 12.63 -0.02; Hf 2.41 2.63 -0.01; Hf 2.57 7.54 0.03; Hf 5.08 9.99 0.08; O 0.79 6.60 0.58; O 3.36 10.96 0.67; O 3.37 0.95 0.68; Hf 2.80 5.08 12.45; Hf 0.06 2.48 12.48; Hf 2.73 14.96 12.48; Hf 0.19 7.60 12.48; Hf 0.15 12.63 12.51; Hf 2.81 9.82 12.54; O 2.12 6.95 12.75; O 4.75 5.73 12.76; O 0.86 0.68 12.93; O 3.42 1.74 12.97; O 4.20 11.14 13.00; O 1.56 11.30 13.34; Mo 2.19 7.24 14.88; Mo 4.92 5.66 14.90; Mo 0.79 0.27 14.95; Mo 3.26 1.72 15.03; Mo 1.43 12.64 15.06; Mo 1.57 9.88 15.07; Mo 4.47 8.53 15.10; Mo 3.73 13.98 15.12; Mo 4.12 11.26 15.12; Mo 2.68 4.41 15.23; Mo 0.32 3.09 15.26"}}, "notes_on_the_results": {"doubts": ["The film is too thin to have a bulk-like middle, so no barrier or field is given, and its polarisation is rough."]}, "run_times": ["r²SCAN+rVV10 relaxation of the film's bulk crystal in VASP (12 atoms): 678 s on 32 vCPUs (AMD EPYC).", "r²SCAN+rVV10, PBEsol, LDA, RPBE, TASK band edges of the film's bulk crystal in VASP (12 atoms): 100 s on 32 vCPUs (AMD EPYC).", "HSE06 band edges of the film's bulk crystal in VASP (12 atoms): 1,671 s on 32 vCPUs (AMD EPYC).", "r²SCAN+rVV10 Berry phases and PBEsol optical permittivity of the film's bulk crystal in VASP (12 atoms): 1,045 s on 32 vCPUs (AMD EPYC).", "r²SCAN+rVV10 relaxation of an electrode's bulk crystal in VASP (2 atoms): 164 s on 16 vCPUs (AMD EPYC).", "search for an interface's structure with the learned potential PET-MAD, 2 runs (127 atoms): 603 to 804 s each on 32 vCPUs (AMD EPYC, Intel Xeon).", "first relaxation of a capacitor with the learned potential PET-MAD, 7 runs (163 atoms): 17 to 64 s each on 8 vCPUs (AMD EPYC, Intel Xeon).", "r²SCAN+rVV10 relaxation of a capacitor in VASP, with steps from PET-MAD, 8 runs (163 atoms): 1,225 to 2,322 s each on 32 vCPUs (AMD EPYC, Intel Xeon).", "r²SCAN+rVV10 single point of a capacitor in VASP, with Bader charges by critic2 (163 atoms): 824 s on 32 vCPUs (AMD EPYC).", "PBEsol, LDA, RPBE single points of a capacitor in VASP (163 atoms): 1,431 s on 32 vCPUs (AMD EPYC).", "PBEsol single point of a capacitor in VASP (163 atoms): 889 s on 32 vCPUs (AMD EPYC).", "r²SCAN+rVV10 single point of a capacitor with spin in VASP (163 atoms): 1,176 s on 32 vCPUs (Intel Xeon).", "TASK single point of a capacitor in VASP (163 atoms): 937 s on 32 vCPUs (AMD EPYC).", "r²SCAN+rVV10 band edges and Berry phase of a crystal that repeats the film's middle in VASP (12 atoms): 102 s on 32 vCPUs (AMD EPYC)."]}